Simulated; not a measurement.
{"formula": "Ca2Au5Si3", "space_group": "Cmc2_1", "property": "orbital make-up of the electronic states", "method": {"name": "r²SCAN, with Löwdin's projections of the states", "program": "our DFT code", "known_error": "In our tests on 61 crystals, our DFT code and VASP agreed within 0.05 eV on a centre and 1 point on a share nine times in ten, but another choice of orbitals often changes a share by 10 to 60% of itself, and typically moves a centre by 0.1 eV, or by 0.3 for an early metal's d and 0.7 for a metal's p."}, "notes": ["Our DFT code projects the states on free atoms' orbitals, made orthogonal by Löwdin's method, and our own script averages over energy, so counts and shares are approximate.", "A shell's centre is the mean energy of the middle 80% of its filled states, over all its element's atoms, and its marks are the means around their 10% and 90% points. Its count includes its share of the bonds, so a formally empty shell has one too.", "Energies are from the Fermi level, and states are counted down to −12 eV, or −17 for Si 3p. A shell may have gaps between its marks, so its centre is a mean and needn't be a level. Weight in a distant band can pull a mark far out, and the centre too.", "Densities of states are of both spins, and are converged to about 5%, except beside narrow peaks and in dips. Those at the Fermi level are averaged over about 0.1 eV, so beside a steep edge they take in its tail.", "The rest of the states lies in shells that aren't named, such as most elements' outer s, or in no orbital, as between the atoms. Most metals' empty p shells aren't projected on, so their neighbours' counts and shares take in part of that weight.", "The empty d shell of Ca is projected on for the shares, and not for the counts.", "The d shell of Ca is wide enough to take in part of the neighbours' states, so its weight at the Fermi level can be too high.", "These states are calculated without spin–orbit coupling, which would split Au 5d."], "values": {"filled_shells": {"Au 5d": {"electrons_per_atom": 9.7, "centre_eV": -5.13, "lower_mark_eV": -6.5, "upper_mark_eV": -3.4}, "Si 3p": {"electrons_per_atom": 3.4, "centre_eV": -3.47, "lower_mark_eV": -6.8, "upper_mark_eV": -0.5}}, "states_at_the_fermi_level_per_eV_per_atom": 0.33, "mean_states_per_eV_per_atom_in_ranges_from_the_fermi_level": {"−1.5 to 0 eV": 0.4, "−0.3 to 0 eV": 0.35, "0 to 0.3 eV": 0.32, "0 to 1.5 eV": 0.29}, "shares_at_the_fermi_level_percent": {"Si 3p": 43, "Ca 3d": 18, "Au 5d": 16, "the rest": 24}, "states_at_the_fermi_level_per_eV_per_atom_of_its_element": {"Ca 3d": 0.3, "Au 5d": 0.1, "Si 3p": 0.47}}, "structure": {"cell": {"a": 4.384, "b": 24.742, "c": 7.059}, "sites": [["Ca", "4a", 0, 0.019, 0], ["Ca", "4a", 0, 0.3236, 0.0206], ["Au", "4a", 0, 0.1011, 0.3287], ["Au", "4a", 0, 0.1803, 0.8805], ["Au", "4a", 0, 0.2233, 0.2517], ["Au", "4a", 0, 0.3793, 0.5535], ["Au", "4a", 0, 0.4483, 0.2017], ["Si", "4a", 0, 0.1009, 0.6792], ["Si", "4a", 0, 0.2764, 0.544], ["Si", "4a", 0, 0.4509, 0.8005]], "relaxed_in": "r²SCAN", "starting_structure": "a calculated one from the Alexandria database"}, "ground_state": {"method": "r²SCAN", "program": "our DFT code", "energy_above_hull_meV_per_atom": 77, "magnetic_order": "none"}, "notes_on_the_results": {"notes": ["Within 1.5 eV of the Fermi level the density of states, per eV and atom and averaged over about 0.1 eV, is highest (0.46) at −1.10 eV. Within 1.5 eV of the Fermi level it is lowest (0.24) at +0.80 eV."]}, "run_times": {"this_property": ["Our DFT code, r²SCAN single point with density of states, 2 runs (20 atoms, 320 k-points, 2,250-point k-mesh for the density of states): 6.4 to 7.2 min each on 16 vCPUs (Intel Xeon).", "Of these, the runs added for the analysis of the shells (methods run: r²SCAN) used 1.7 vCPU-hours.", "Of these, the runs added for the analysis of the Fermi level (methods run: r²SCAN) used 1.9 vCPU-hours.", "A calculation may also rest on runs that weren't added for it."]}}